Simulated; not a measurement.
{"formula": "CuSnAs2", "space_group": "I-42d", "property": "relaxed structure and formation energy", "method": {"name": "r²SCAN", "program": "dft", "known_error": "On compounds other than oxides and halides in our tests, it missed measured formation enthalpies by 0.06 eV per atom and volumes by 1.6% on average. Its competing phases and elements may have used any of our builds. Put on one zero, their energies agreed within 0.13 meV per atom in nine of ten, but about one magnetic run in fifty ended in another state."}, "notes": ["A learned potential took the relaxation's first steps, and DFT finished it. No distortion of lower symmetry was looked for, except any that an order of spins or orbitals brings, so the crystal may be unstable against one.", "The values with spin–orbit coupling rest on a further run, with no atom moved. All the others leave it out.", "The hull is built from a list of measured and predicted phases of these elements, in the same method. Most of those were relaxed by a learned potential and then loosely by DFT, which in a few left the potential's cell as it was.", "In our tests the cohesive energies of 22 transition metals missed by 0.4 eV per atom on average, and a compound carries its elements' errors in proportion.", "The states at the Fermi level are averaged over about 0.1 eV.", "The formation energy is relative to fcc Cu, grey Sn and black As (not its usual form).", "Our list of phases has no other structure of this formula, so none was compared.", "r²SCAN puts grey tin, the reference for Sn, about 0.1 eV per atom too far below white tin, the metal (against the real difference in Mehl et al., arXiv:2010.07168). So a metal's formation energy can be about 0.1 eV too high for each Sn atom, as our fit to measured intermetallics also finds, with a wide scatter. That changes its energy above the hull only where elemental Sn is a competing phase."], "values": {"formation_energy_eV_per_atom": -0.037, "energy_above_hull_meV_per_atom": 41, "cohesive_energy_eV_per_atom": 3.26, "band_gap_eV": 0.0, "states_at_fermi_level_per_eV_per_atom": 0.57, "unenhanced_sommerfeld_coefficient_mJ_per_K2_per_mol_of_atoms": 1.35, "density_g_per_cm3": 5.79, "volume_Å3_per_atom": 23.82, "magnetic_order": "none", "formation_energy_with_spin_orbit_eV_per_atom": -0.036, "band_gap_with_spin_orbit_eV": 0.0, "states_at_fermi_level_with_spin_orbit_per_eV_per_atom": 0.56, "dimensions_of_bonding": 3, "is_polar": false, "nearest_neighbours_Å": {"Cu–As": 2.36, "Sn–As": 2.64}, "neighbours": {"Cu": "4 As at 2.36 Å [CuAs₄ tetrahedron, angles 105 to 112°]", "Sn": "4 As at 2.64 Å [SnAs₄ tetrahedron, angles 107 to 114°]", "As": "2 Cu at 2.36 Å (119° apart) and 2 Sn at 2.64 Å"}, "lowest_mixture_of_other_formulas": [{"formula": "CuSn2As3", "space_group": "Cc", "share_of_atoms": 0.75, "formation_energy_eV_per_atom": -0.101, "structure_is_from": "Alexandria"}, {"formula": "CuAs10", "space_group": "P-1", "share_of_atoms": 0.138, "formation_energy_eV_per_atom": -0.011, "structure_is_by_analogy": true}, {"formula": "Cu", "share_of_atoms": 0.113}], "energy_above_that_mixture_meV_per_atom": 41}, "structure": {"cell": {"a": 5.748, "c": 11.533}, "sites": [["Cu", "4a", 0, 0, 0], ["Sn", "4b", 0, 0, 0.5], ["As", "8d", 0.2076, 0.25, 0.125]], "relaxed_in": "r²SCAN", "before_relaxation": {"source": "a calculated one from the Alexandria database", "space_group": "I-42d", "cell": {"a": 5.803, "c": 11.741}, "sites": [["Cu", "4a", 0, 0, 0], ["Sn", "4b", 0, 0, 0.5], ["As", "8d", 0.206, 0.25, 0.125]]}}, "notes_on_the_results": {"notes": ["Through its 4 As, Cu shares corners with 4 Cu (Cu–As–Cu 119°) and 8 Sn. Through its 4 As, Sn shares corners with 8 Cu and 4 Sn (Sn–As–Sn 101°).", "No lower state came from starting with parallel or opposed spins."]}, "run_times": {"relaxation_and_ground_state": ["The learned potential PET-MAD, first guess at the structure, which DFT may not use (8 atoms): 12 s on 4 vCPUs (Intel Xeon).", "r²SCAN single point, 7 runs (8 atoms): from 9 s (6×6×6 k-mesh, light settings) to 20 s (200 k-points, spin-polarised, light settings) on 4 vCPUs (AMD EPYC), summing to 1.7 min.", "r²SCAN single point, 3 runs (16 atoms, spin-polarised, light settings): from 14 s (100 k-points) to 21 s (108 k-points) on 16 vCPUs (AMD EPYC), summing to 50 s.", "r²SCAN relaxation (8 atoms, 200 k-points, 3 steps): 15 s on 4 vCPUs (AMD EPYC).", "r²SCAN single point with band energies (8 atoms, 245 k-points, bands at 105 k-points): 26 s on 4 vCPUs (AMD EPYC).", "r²SCAN single point with density of states (8 atoms, 5×5×5 k-mesh, 10×10×10 k-mesh for the density of states): 21 s on 4 vCPUs (AMD EPYC).", "r²SCAN+SOC single point with density of states (8 atoms, 5×5×5 k-mesh, 10×10×10 k-mesh for the density of states): 24 s on 16 vCPUs (AMD EPYC).", "Together these used 32 vCPU-minutes."]}}